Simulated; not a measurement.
{"formula": "ZrTi6Mo2", "space_group": "P-3m1", "property": "optical response and colour of a metal", "method": {"name": "r²SCAN", "program": "dft", "known_error": "In our tests on 21 metals, its reflectance near 633 nm missed the measured one by 4 percentage points in the median, but by 19 to 28 in copper, TiN and AuAl₂, and in an earlier test by 38 in VN."}, "notes": ["The spectrum is that of independent particles, without local fields or spin–orbit coupling. The free electrons' damping isn't calculated, but taken as 0.1 eV. The transitions between bands are smeared by 0.1 eV, and their lifetimes, which would smooth peaks and dips, are left out.", "A reflectance is a flat surface's at normal incidence, and the colour is that of its mirror reflection in daylight. They and ε are means over polarisations. The film is free-standing and has that mean ε, and the sunlight is AM1.5G. The sphere is far smaller than the wavelength, and a value for a range is a mean over photon energy. The dip is the lowest clear local minimum from 390 to 750 nm, and its place is only rough.", "These are the figures of the magnetic order that is given, and can change much with that order. The plasma energy and colour can be far off if the moments are false.", "The lowest plasmon is taken as the first energy at which ε₁ rises through zero with an ε₂ under 2, or under 5 if that zero is sharp. The strongest peak of energy loss can lie far higher. Over 8 eV ε₁ often grazes zero, so the plasmon can be many eV wide, and another zero could have counted. Its energy hasn't been tested against measurement."], "caution": "The crystal's structure or ground state is in some doubt; see the notes after the results.", "structure": {"cell": {"a": 4.604, "c": 8.512}, "sites": [["Zr", "1a", 0, 0, 0], ["Ti", "2c", 0, 0, 0.3419], ["Ti", "2d", "1/3", "2/3", 0.1579], ["Ti", "2d", "1/3", "2/3", 0.7718], ["Mo", "2d", "1/3", "2/3", 0.4549]], "relaxed_in": "r²SCAN", "starting_structure": "a calculated one from the Alexandria database"}, "values": {"unscreened_plasma_energy_of_free_electrons_eV": 2.91, "least_unscreened_plasma_energy_over_polarisations_eV": 2.26, "polarisation_of_plasmon_and_onset": "across c", "lowest_plasmon_eV": 9.75, "interband_onset_eV": null, "reflectance_percent": {"450 nm": 51, "550 nm": 52, "633 nm": 57, "650 nm": 59}, "permittivity_at_633_nm": {"ε1": -4.1, "ε2": 18}, "dip_in_reflectance": {"wavelength_nm": 440, "reflectance_percent": 51}, "interband_ε2": {"0.5 eV": 107, "0.75 eV": 80, "1 eV": 58, "1.25 eV": 46, "1.5 eV": 31, "2 eV": 18, "3 eV": 18, "5 eV": 9.7}, "plasmonic_quality_−ε1/ε2_at_633_nm": 0.22, "colour_CIELAB": {"L*": 78, "a*": 2, "b*": 2, "C*": 2}, "sunlight_absorbed_by_an_opaque_piece_percent": 37, "daylight_through_a_10_nm_film_percent": 24, "width_of_hyperbolic_range_eV": 0.0, "absorption_of_a_small_sphere_in_water_um2_per_um3": {"400 to 700 nm": 14, "700 to 1350 nm": 3.8}, "mean_interband_ε2_from_800_to_2500_nm": 61}, "ground_state": {"method": "r²SCAN", "program": "dft", "energy_above_hull_meV_per_atom": 80, "magnetic_order": "ferromagnetic", "kind_of_order_is_decided_in_this_method": false}, "notes_on_the_results": {"notes": ["The free electrons' plasma energy is 2.91 eV (3.2 across c and 2.3 along c). The plasmon is given for light polarised across c, where the crystal conducts best. That polarisation's ε₁ first rises through zero at 2.65 eV, but with an ε₂ of 17 that is too damped to count as a plasmon. The lowest zero that is sharp, or has little loss, is the plasmon at 9.75 eV.", "For light polarised across c, the ε₂ of the transitions between bands is already over 1 at 0.3 eV, the lowest energy that is looked at, so no onset is given. A clear window, in which it stays under 1 just above the plasmon, is looked for only where the plasmon lies under 5 eV.", "The absorption of a small sphere of it in water has no strong, clear peak between 0.5 and 5 eV, but rises to 43 μm² per μm³ by 5 eV. The sphere's plasmon needs ε₁ near −3.5 and a small ε₂.", "From 0.3 eV, the lowest energy that is looked at, to 1.06 eV, ε₁ is negative for one polarisation and positive for another, and that is the widest of several such stretches. But to count as hyperbolic it has to be larger in size than ε₂ in both, and no such range is 0.05 eV wide. Within that stretch it comes nearest at 0.56 eV, where ε is −29 + 107i across c and 17 + 95i along c.", "The remaining notes are on the crystal's structure and ground state.", "The magnetic order is undecided, since the lowest states are too close to rank with confidence. DFT often gives a metal weak moments that the real one lacks, so this one's may not be real."]}, "run_times": {"this_property": ["r²SCAN single point with independent-particle optics (9 atoms, 726 k-points, 150 bands, k·p interpolation between the k-points, spin-polarised): 90 s on 16 vCPUs (AMD EPYC)."]}}